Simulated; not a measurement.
{"formula": "CdInPS", "space_group": "R3m", "property": "Raman spectrum", "method": {"name": "harmonic modes at Γ, from force constants by displacements in r²SCAN+rVV10, and Born charges and Raman tensors by perturbation theory in r²SCAN, with Placzek's formula for a powder's areas at 532 nm and 300 K, off resonance", "program": "The DFT code, with our own scripts for the modes, their symmetries and their areas", "known_error": "In our tests on 40 insulators, half of 110 measured Raman lines were met within 1.4%, and nine in ten within 7%; the line of largest area was the one that is measured strongest in 8 of 10 crystals (whose spectra we took from memory), and no efficiency was set against a measured one."}, "notes": ["Strongest means of largest area. Widths aren't calculated, and a narrow line may stand taller.", "Only a few kinds of bond are examined in naming a mode's motion, so it may also stretch others.", "The remaining notes are on the crystal's structure and ground state.", "The gap in r²SCAN+rVV10 is typically 20 to 30% too narrow, by our tests."], "caution": "Some of these results are doubtful; see the notes after them.", "values": {"lines_allowed_by_symmetry": 6, "strongest_line_cm-1": 319, "strongest_line_percent_of_area": 30, "strongest_line_efficiency_1e-9_per_cm_per_sr": 330, "total_efficiency_1e-9_per_cm_per_sr": 1100, "lines": [{"frequency_cm-1": 46, "symmetry": "E", "area_percent_of_strongest": null, "kinetic_energy_and_motion": "Cd 43%, In 40%"}, {"frequency_cm-1": 149, "symmetry": "A1", "area_percent_of_strongest": 92, "kinetic_energy_and_motion": "Cd 54%, In 43%"}, {"frequency_cm-1": 224, "symmetry": "E", "area_percent_of_strongest": 60, "kinetic_energy_and_motion": "S 81%, Cd 18%"}, {"frequency_cm-1": 267, "symmetry": "A1", "area_percent_of_strongest": 5, "kinetic_energy_and_motion": "S 53%, P 24%, In 18%; stretches In–S"}, {"frequency_cm-1": 319, "symmetry": "E", "area_percent_of_strongest": 100, "kinetic_energy_and_motion": "P 80%, In 20%; stretches In–P"}, {"frequency_cm-1": 320, "symmetry": "A1", "area_percent_of_strongest": 75, "kinetic_energy_and_motion": "P 65%, S 32%"}], "optical_modes_by_where_symmetry_allows_them": {"Raman and infrared": "3A1 + 3E"}, "mean_electronic_permittivity": 7.39}, "structure": {"cell": {"a": 4.148, "c": 20.371}, "sites": [["Cd", "3a", 0, 0, 0], ["In", "3a", 0, 0, 0.4966], ["P", "3a", 0, 0, 0.1242], ["S", "3a", 0, 0, 0.6208]], "relaxed_in": "r²SCAN+rVV10", "starting_structure": "a calculated one, made by putting other elements into a structure from the Materials Project or the Crystallography Open Database and relaxing it with the learned potential PET-OMat"}, "ground_state": {"method": "r²SCAN+rVV10", "program": "dft", "energy_above_hull_meV_per_atom": 12, "magnetic_order": "none"}, "notes_on_the_results": {"notes": ["Its lines under 50 cm⁻¹ aren't counted among the strongest, in the shares or in the efficiencies. They lie close to the laser's own line, and their areas go nearly as the inverse square of an unsure frequency. As calculated, and in percent of the strongest line above 50 cm⁻¹, the area is 3 at 46 cm⁻¹.", "The line at 149 cm⁻¹ is 92% as strong as the strongest, so a small error could make them change places.", "A spectrum might not resolve the strongest and the line at 319.7 cm⁻¹. As one line, they would have an efficiency of 586 × 10⁻⁹ per cm and steradian, but only vibrations that symmetry makes equal count as one line here.", "With a least direct gap of only 1.14 eV in r²SCAN+rVV10, the Raman strengths are rough, and in our test a gap of 1.2 eV gave ZnO the wrong strongest line. They grow fast as a gap narrows, so any error in the gap shows in them, and a laser of 2.33 eV that is near the real gap, or above it, gives other strengths, by resonance.", "Polar modes are given at their transverse frequencies, with only the Raman area that is scattered within about 15 cm⁻¹ of those. Their longitudinal and oblique waves scatter at other frequencies, up to 348 cm⁻¹, and are left out of the lines, the total and the shares.", "A separate calculation of its harmonic spectrum, by frozen waves, found no imaginary mode at its own wavevectors."]}, "run_times": {"this_property": ["r²SCAN+rVV10 finite-difference Γ-point phonons with their ground state (4 atoms, 256 k-points): 16 s on 16 vCPUs (AMD EPYC).", "r²SCAN DFPT permittivity and Born charges with their ground state (4 atoms, 256 k-points, 864-point k-mesh for the density and further k-points of its own for the field's response): 66 s on 4 vCPUs (AMD EPYC).", "r²SCAN DFPT Raman tensors and χ⁽²⁾ with their ground state (4 atoms, 6×6×6 k-mesh, 13×13×13 k-mesh for the density and further k-points of its own for the field's response): 3.5 min on 16 vCPUs (AMD EPYC).", "Together these used 65 vCPU-minutes."]}}